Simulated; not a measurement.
{"material": "amorphous SiO₂/largely crystalline HfO₂ with an oxide layer of 75% Ti and 25% Mo", "family": "dipole layers between amorphous silica and largely crystalline hafnia", "design": {"dopant": "Ti", "codopant": "Mo", "share": 25}, "added_cations_1e14_per_cm2": {"Mo": 1.81, "Ti": 5.44}, "method": "Learned potentials made this structure. NEP89 quenched the two films, and PET-MAD relaxed them, and then, with every mass set to 25 u, melted the middle of the stack at 5000 K, held it at 3200 K for 4.5 ps, cooled it to 1400 K in 9 ps and then to 100 K, and relaxed it. r²SCAN at 500 eV (PAW, Γ point, dipole correction) then relaxed it for up to 12 steps, towards 0.12 eV/Å. Atoms tagged 0 stayed where the potentials put them, and those tagged 2 moved as one body. The undoped stacks' and crystalline oxides' values were calculated beforehand in the DFT code, with the same PAW files. A threshold shift is the vacuum step of a blank, which is the same stack with a layer of HfO₂, less this stack's.", "check_against_measurements": "This method missed its check: for six elements, differences between mean shifts were 0.32 V off, where 0.25 was allowed and predicting no change gives 0.44. That supports a large change's direction, and not its size. The other quantities are unchecked. No measured shift was compared for Mo. Measured with Ti alone, in other stacks: about +0.25 V for 1 nm of its oxide (Maeng et al., Applied Physics Letters 96, 082905, 2010).", "limits": "There is no silicon channel, gate metal or fixed charge, and the layer was put at the interface by hand. The potentials have no explicit long-range electrostatics. PET-MAD's energies favour large dipoles more than r²SCAN's do, so it probably exaggerates differences between layers. The slab's free faces can set its gap. The melt's height is fixed by an assumed volume for each oxide, which the added thickness mostly repeats.", "note": "This is one small glass. Its step scatters from glass to glass by 0.6 to 1.2 V, depending on the layer, so only the mean of many is a prediction. A state's shares are as the DFT code divides it among the atoms, and another division would give other shares.", "zero_of_the_shifts": "The blank only adds HfO₂ to HfO₂, which should shift nothing, yet its vacuum step lies 0.26 ± 0.05 V from that of the stack with no layer, for an unknown cause. So the zero of these shifts is unsure by about that much, and those from the blank were mostly more negative than the measured ones. This layer's mean shift is negative from the blank and positive from the stack with no layer, so the calculation doesn't show which way it moves a threshold.", "threshold_shift_of_all_cells_V": {"mean": -0.128, "standard_error": 0.061, "cells": 125, "mean_from_the_stack_with_no_layer": 0.131}, "r2SCAN": {"vacuum_step_hafnia_less_silica_eV": -1.69, "slab_gap_eV": 2.615, "highest_filled_state_shares": {"O": 0.94, "Si": 0.0, "Hf": 0.06, "Ti": 0.0, "Mo": 0.0}, "lowest_empty_state_shares": {"O": 0.28, "Si": 0.0, "Hf": 0.01, "Ti": 0.47, "Mo": 0.24}, "threshold_shift_V": -0.168, "largest_force_left_eV_per_angstrom": 0.048, "dopants": {"Mo": {"effective_coordination_number": 3.85, "oxygen_bond_angstrom": 1.763, "share_of_its_oxygens_on_Si": 0.12, "share_of_its_oxygens_on_Hf": 0.25}, "Ti": {"effective_coordination_number": 3.94, "oxygen_bond_angstrom": 1.829, "share_of_its_oxygens_on_Si": 0.45, "share_of_its_oxygens_on_Hf": 0.2}}, "Si_O_Si_bridges": 40, "oxygens_on_one_Si": 17, "O_O_bonds": 0}, "structure_from_the_learned_potentials": {"cell_angstrom": [10.5, 10.5, 30.0], "elements": "O O Si O Si O O O O O Si Si O O O O O O O Si O O Si O O O O O Si O O O O Si O Si O Si O O Si O O O Si O O O Si O Si Si Si Si Si O O O O O O O O O Si Si Si Si O Si O Si Hf O O O Hf Hf O O O O O O Hf Hf O O O O O O O O O O O O O O O Hf Hf O O Hf Hf O O Hf Hf O O O Hf O O Hf Hf Hf O Hf O O O O O Hf O O Hf Hf O Hf O O O O Hf Hf O O Hf Hf O O O Ti O O O O O Ti Ti O Mo Ti O O O O O O O Ti O Ti Mo O", "tags": "00010011011110000011101100110101000001010110010010111111110011111000000011221221212122212111122122222211211112222122112211212112221121111212111211111111111111111111111111", "positions_angstrom": [[3.497, 2.172, 6.546], [4.709, 10.22, 8.873], [0.591, 2.062, 8.908], [7.448, 2.56, 9.788], [2.102, 1.363, 6.556], [1.678, 7.81, 5.448], [0.766, 2.108, 10.526], [4.288, 4.995, 13.151], [9.574, 1.588, 8.564], [8.825, 0.409, 10.674], [6.692, 3.974, 10.048], [10.325, 6.81, 12.23], [5.351, 3.804, 10.942], [1.025, 2.388, 5.89], [9.637, 4.157, 6.639], [4.038, 8.484, 6.1], [7.383, 0.137, 8.515], [5.687, 0.768, 6.706], [4.863, 8.418, 10.869], [4.086, 4.608, 11.594], [10.32, 6.204, 10.705], [10.448, 8.305, 9.181], [4.443, 1.03, 9.827], [7.603, 4.919, 11.018], [1.365, 6.654, 7.828], [8.922, 6.267, 8.259], [8.108, 7.443, 10.446], [2.345, 7.894, 10.101], [2.509, 8.99, 6.206], [4.079, 3.813, 15.48], [2.26, 10.498, 5.681], [2.77, 3.728, 11.357], [4.19, 7.248, 8.477], [8.236, 1.189, 9.383], [9.948, 6.637, 5.913], [6.011, 10.142, 7.847], [7.526, 5.428, 6.219], [3.892, 7.401, 10.061], [5.747, 3.474, 6.621], [7.631, 6.506, 16.844], [4.978, 2.168, 7.16], [1.686, 0.145, 17.35], [0.933, 6.28, 13.247], [4.911, 2.234, 8.803], [9.001, 5.64, 6.767], [6.357, 6.91, 12.503], [5.216, 6.1, 6.581], [1.629, 1.094, 8.104], [2.165, 2.213, 11.472], [0.963, 3.523, 8.268], [5.338, 2.385, 17.676], [9.458, 7.047, 9.567], [3.321, 0.052, 17.672], [4.72, 5.084, 14.713], [7.622, 6.394, 11.635], [3.971, 5.968, 10.749], [8.782, 6.399, 12.824], [8.586, 3.88, 16.607], [6.573, 4.87, 8.674], [2.074, 9.091, 7.759], [5.568, 1.994, 13.595], [5.289, 0.875, 11.223], [2.962, 1.296, 10.292], [7.531, 0.681, 14.967], [4.615, 0.97, 12.74], [6.244, 4.941, 7.066], [4.938, 7.596, 7.108], [1.471, 7.997, 8.754], [6.199, 8.6, 7.381], [1.042, 6.544, 6.229], [1.518, 5.007, 5.946], [0.704, 3.779, 6.665], [9.478, 8.724, 20.396], [1.473, 7.561, 16.155], [6.341, 6.488, 22.737], [9.841, 3.965, 22.547], [6.214, 3.577, 20.468], [8.091, 5.373, 23.029], [8.087, 9.252, 24.483], [8.266, 10.358, 20.815], [6.341, 3.964, 22.545], [8.102, 4.989, 20.997], [2.841, 6.487, 22.738], [9.89, 5.025, 18.829], [4.59, 5.374, 23.029], [1.089, 0.125, 23.015], [8.094, 6.813, 24.549], [4.451, 2.656, 20.813], [9.84, 1.244, 22.729], [10.046, 7.623, 18.49], [7.813, 7.708, 20.243], [9.75, 2.185, 18.965], [6.393, 5.136, 14.746], [4.588, 9.253, 24.487], [4.591, 6.812, 24.552], [1.218, 5.1, 20.778], [6.338, 9.216, 22.533], [4.589, 3.999, 24.498], [9.841, 6.49, 22.727], [4.589, 1.557, 24.544], [9.841, 9.219, 22.531], [6.342, 7.962, 24.119], [3.709, 7.306, 17.253], [7.448, 10.244, 17.648], [2.841, 9.214, 22.533], [0.994, 6.394, 19.228], [9.628, 3.681, 20.511], [4.922, 5.313, 20.818], [8.58, 2.978, 13.916], [1.09, 5.373, 23.028], [9.841, 7.961, 24.114], [1.091, 3.999, 24.5], [1.09, 1.556, 24.546], [2.097, 2.765, 18.53], [2.841, 7.962, 24.12], [2.84, 1.24, 22.727], [0.88, 7.757, 20.738], [2.809, 3.907, 17.014], [9.841, 2.706, 24.127], [6.34, 2.706, 24.125], [7.035, 4.613, 18.765], [0.99, 1.149, 19.284], [8.089, 3.999, 24.501], [1.109, 2.55, 20.79], [2.839, 3.963, 22.544], [7.117, 8.179, 14.96], [9.537, 9.385, 15.98], [4.589, 0.124, 23.013], [1.086, 6.812, 24.549], [6.34, 1.24, 22.731], [8.134, 0.952, 19.189], [2.803, 3.6, 20.384], [8.09, 1.557, 24.547], [2.6, 8.953, 20.461], [1.128, 10.391, 20.896], [2.217, 8.051, 18.623], [3.074, 1.466, 12.716], [1.089, 9.252, 24.486], [0.437, 8.963, 17.251], [8.09, 0.127, 23.014], [4.138, 1.369, 17.19], [6.31, 2.595, 16.409], [5.889, 7.074, 20.225], [2.84, 2.706, 24.123], [9.512, 6.248, 15.291], [3.145, 0.097, 19.313], [3.976, 9.264, 16.994], [0.789, 6.181, 15.107], [4.562, 3.705, 18.218], [9.848, 0.384, 13.364], [2.6, 5.561, 18.185], [5.258, 7.005, 18.374], [4.12, 6.376, 15.526], [7.777, 9.698, 15.986], [5.764, 8.717, 12.406], [0.277, 1.971, 15.516], [8.342, 5.127, 17.706], [6.92, 2.338, 14.735], [4.46, 8.306, 20.671], [6.28, 1.912, 18.923], [10.256, 8.429, 12.113], [0.938, 2.679, 12.871], [1.342, 4.674, 15.861], [7.385, 9.452, 12.384], [9.996, 10.133, 18.854], [7.698, 6.504, 14.852], [7.969, 2.492, 20.673], [9.098, 9.838, 12.055], [10.174, 2.074, 13.94], [4.764, 9.937, 13.336]]}, "structure_after_r2SCAN": {"cell_angstrom": [10.5, 10.5, 30.0], "elements": "O O Si O Si O O O O O Si Si O O O O O O O Si O O Si O O O O O Si O O O O Si O Si O Si O O Si O O O Si O O O Si O Si Si Si Si Si O O O O O O O O O Si Si Si Si O Si O Si Hf O O O Hf Hf O O O O O O Hf Hf O O O O O O O O O O O O O O O Hf Hf O O Hf Hf O O Hf Hf O O O Hf O O Hf Hf Hf O Hf O O O O O Hf O O Hf Hf O Hf O O O O Hf Hf O O Hf Hf O O O Ti O O O O O Ti Ti O Mo Ti O O O O O O O Ti O Ti Mo O", "tags": "00010011011110000011101100110101000001010110010010111111110011111000000011221221212122212111122122222211211112222122112211212112221121111212111211111111111111111111111111", "positions_angstrom": [[3.497, 2.172, 6.546], [4.709, 10.22, 8.873], [0.591, 2.062, 8.908], [7.463, 2.559, 9.777], [2.102, 1.363, 6.556], [1.678, 7.81, 5.448], [0.813, 2.076, 10.513], [4.269, 4.831, 13.094], [9.574, 1.588, 8.564], [8.792, 0.379, 10.671], [6.708, 3.965, 10.03], [10.34, 6.702, 12.171], [5.361, 3.777, 10.895], [1.025, 2.388, 5.89], [9.637, 4.157, 6.639], [4.038, 8.484, 6.1], [7.383, 0.137, 8.515], [5.687, 0.768, 6.706], [4.883, 8.431, 10.841], [4.088, 4.57, 11.517], [10.312, 6.131, 10.638], [10.448, 8.305, 9.181], [4.479, 1.019, 9.828], [7.618, 4.905, 10.998], [1.365, 6.654, 7.828], [8.922, 6.267, 8.259], [8.127, 7.446, 10.448], [2.347, 7.886, 10.102], [2.509, 8.99, 6.206], [4.144, 3.576, 15.409], [2.26, 10.498, 5.681], [2.77, 3.722, 11.207], [4.19, 7.248, 8.477], [8.236, 1.189, 9.383], [9.948, 6.637, 5.913], [6.011, 10.142, 7.847], [7.526, 5.428, 6.219], [3.897, 7.403, 10.057], [5.747, 3.474, 6.621], [7.566, 6.051, 16.75], [4.978, 2.168, 7.16], [1.673, -0.315, 17.165], [0.945, 6.086, 13.136], [4.911, 2.234, 8.803], [9.001, 5.64, 6.767], [6.341, 6.868, 12.459], [5.216, 6.1, 6.581], [1.629, 1.094, 8.104], [2.235, 2.198, 11.458], [0.963, 3.523, 8.268], [5.278, 1.934, 17.56], [9.466, 7.038, 9.553], [3.294, -0.367, 17.525], [4.794, 4.825, 14.615], [7.62, 6.376, 11.612], [4.007, 5.983, 10.763], [8.794, 6.336, 12.791], [8.485, 3.431, 16.237], [6.573, 4.87, 8.674], [2.074, 9.091, 7.759], [5.85, 1.96, 13.531], [5.407, 0.862, 11.174], [2.998, 1.194, 10.336], [7.812, 0.597, 14.884], [4.804, 1.006, 12.713], [6.244, 4.941, 7.066], [4.938, 7.596, 7.108], [1.471, 7.997, 8.754], [6.199, 8.6, 7.381], [1.042, 6.544, 6.229], [1.518, 5.007, 5.946], [0.704, 3.779, 6.665], [9.492, 8.277, 20.205], [1.515, 7.175, 16.002], [6.29, 5.983, 22.542], [9.79, 3.46, 22.352], [6.118, 3.094, 20.275], [8.04, 4.868, 22.834], [8.036, 8.747, 24.288], [8.241, 9.89, 20.626], [6.29, 3.459, 22.35], [8.061, 4.542, 20.778], [2.789, 5.983, 22.544], [9.866, 4.537, 18.569], [4.539, 4.869, 22.834], [1.038, -0.38, 22.82], [8.043, 6.308, 24.354], [4.393, 2.173, 20.683], [9.789, 0.74, 22.534], [10.041, 7.166, 18.299], [7.825, 7.264, 20.104], [9.683, 1.74, 18.786], [6.473, 4.811, 14.577], [4.537, 8.748, 24.292], [4.54, 6.307, 24.357], [1.162, 4.597, 20.564], [6.287, 8.711, 22.338], [4.538, 3.494, 24.303], [9.79, 5.986, 22.532], [4.537, 1.052, 24.349], [9.79, 8.714, 22.336], [6.29, 7.458, 23.924], [3.782, 6.888, 17.181], [7.466, 9.869, 17.424], [2.789, 8.709, 22.338], [0.97, 5.926, 19.028], [9.555, 3.23, 20.311], [4.903, 4.859, 20.647], [8.801, 2.843, 13.756], [1.038, 4.868, 22.833], [9.79, 7.456, 23.919], [1.04, 3.494, 24.305], [1.039, 1.052, 24.351], [2.017, 2.322, 18.337], [2.789, 7.457, 23.925], [2.788, 0.735, 22.532], [0.864, 7.252, 20.563], [2.763, 3.46, 16.828], [9.789, 2.202, 23.932], [6.289, 2.201, 23.93], [7.083, 3.986, 18.504], [0.929, 0.699, 19.091], [8.038, 3.494, 24.306], [1.076, 2.038, 20.616], [2.788, 3.459, 22.349], [7.165, 7.902, 14.924], [9.598, 9.038, 15.75], [4.538, -0.381, 22.818], [1.034, 6.307, 24.354], [6.289, 0.735, 22.536], [8.078, 0.507, 19.035], [2.75, 3.106, 20.194], [8.039, 1.052, 24.352], [2.555, 8.502, 20.274], [1.028, 9.876, 20.687], [2.202, 7.591, 18.468], [3.302, 1.587, 12.702], [1.038, 8.747, 24.291], [0.414, 8.531, 17.074], [8.039, -0.378, 22.819], [4.063, 0.971, 17.001], [6.259, 2.216, 16.328], [5.894, 6.675, 20.176], [2.789, 2.201, 23.928], [9.523, 5.908, 15.258], [3.091, -0.317, 19.162], [4.024, 8.846, 16.934], [0.803, 5.845, 14.97], [4.492, 3.226, 18.17], [10.049, 0.228, 13.245], [2.592, 5.119, 17.974], [5.298, 6.521, 18.316], [4.302, 6.149, 15.419], [7.864, 9.483, 15.757], [5.814, 8.704, 12.363], [0.401, 1.771, 15.462], [8.324, 4.616, 17.457], [7.15, 2.257, 14.754], [4.438, 7.919, 20.499], [6.178, 1.379, 18.799], [10.328, 8.315, 12.076], [1.112, 2.571, 12.843], [1.38, 4.316, 15.647], [7.5, 9.341, 12.457], [9.958, 9.684, 18.642], [7.732, 6.228, 14.782], [7.902, 2.039, 20.496], [9.174, 9.736, 11.976], [10.334, 1.903, 13.864], [4.898, 9.961, 13.316]]}, "run_times": ["melt and quench of 2 cells with the learned potential PET-MAD, 64 runs (170 atoms): 2,052 to 5,872 s each on 4 vCPUs (AMD EPYC, Intel Xeon).", "r²SCAN relaxation, 127 runs (170 atoms): 117 to 719 s each on 16 vCPUs (AMD EPYC, Intel Xeon).", "HSE06 single point, 4 runs (170 atoms): 478 to 1,026 s each on 16 vCPUs (AMD EPYC, Intel Xeon)."]}